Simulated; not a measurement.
{"formula": "Ti3Ni2Au", "space_group": "P-3m1", "property": "electric field gradients and quadrupole couplings", "method": {"name": "r²SCAN", "program": "our DFT code", "known_error": "These runs use our DFT code's usual PAW data, as the ground state did."}, "notes": ["The gradients are for atoms at rest. Vzz is the tensor's principal value of largest size. A coupling is the size of eQVzz/h, for the isotope's tabulated quadrupole moment Q (Stone, IAEA, INDC(NDS)-0833, 2021). A site's number counts its element's sites in the structure's order.", "Spin–orbit coupling is left out, which can move the gradients at and beside Au. In our tests it moved some heavy elements' by next to nothing, and Bi's in Bi₂Se₃ by over half.", "The gradients are those of the magnetic state, whose order, uneven filling of the orbitals or slight distortion can give a site a gradient or an asymmetry that the structure's symmetry forbids. Where it makes a site's atoms differ, the largest is given. An NQR line leaves out the hyperfine field of that order, which would split it.", "The remaining notes are on the crystal's structure and ground state.", "r²SCAN can give a metal moments that are too large, or that the real one lacks, and can choose the wrong order."], "caution": "Some of these results are doubtful; see the notes after them.", "values": {"sites": {"Ti1": {"Vzz_1e21_V_per_m2": -2.08, "asymmetry": 0.0, "isotope": "49Ti", "quadrupole_coupling_size_MHz": 12.5, "highest_NQR_line_MHz": 2.67}, "Ti2": {"Vzz_1e21_V_per_m2": 1.79, "asymmetry": 0.0, "isotope": "49Ti", "quadrupole_coupling_size_MHz": 10.7, "highest_NQR_line_MHz": 2.28}, "Ni": {"Vzz_1e21_V_per_m2": 0.3, "asymmetry": 0.0, "isotope": "61Ni", "quadrupole_coupling_size_MHz": 1.17, "highest_NQR_line_MHz": 0.585}, "Au": {"Vzz_1e21_V_per_m2": -3.23, "asymmetry": 0.0, "Vzz_axis": "along c (towards a neighbouring Ti)", "isotope": "197Au", "quadrupole_coupling_size_MHz": 42.7, "highest_NQR_line_MHz": 21.4}}}, "structure": {"cell": {"a": 4.281, "c": 5.414}, "sites": [["Ti", "1a", 0, 0, 0], ["Ti", "2d", "1/3", "2/3", 0.2365], ["Ni", "2d", "1/3", "2/3", 0.7399], ["Au", "1b", 0, 0, 0.5]], "relaxed_in": "r²SCAN", "starting_structure": "a calculated one from the Alexandria database"}, "ground_state": {"method": "r²SCAN", "program": "our DFT code", "energy_above_hull_meV_per_atom": 48, "magnetic_order": "antiferromagnetic"}, "notes_on_the_results": {"notes": ["At Au, a coarser mesh of k-points changes the gradient by 11%.", "By Löwdin's projections in our DFT code, Au's d orbitals hold 9.51 electrons, and dxy + dx²−y² − (dxz + dyz)/2 − dz² is +0.03, with z along the axis of Vzz. These counts move charge from anions to cations, so they compare only between sites with like neighbours, and to about 0.03 electron. A positive imbalance makes Vzz more positive, but uneven p orbitals, which aren't counted, often outweigh it.", "The gradient at Au is less sure than the known error says. Those of linear gold(I) were 11 to 38% too small, and those of square-planar gold(III) up to 1.9 mm/s off, most of all where the measured one is near zero.", "The gradient at Ni is less sure than the known error says. In our repeats of gradients over 0.3 × 10²¹ V/m² that passed our other checks, our DFT code's and VASP's sizes differed by over a quarter at 17 of 48 sites of Ni, against 4% of the sites of most other elements.", "At Ti1, Ti2 and Ni, a coarser mesh of k-points may change the gradient by up to a quarter, or by 0.04 × 10²¹ V/m² where it is small."]}, "run_times": {"this_property": ["Our DFT code, r²SCAN single point with electric field gradients (12 atoms, 1,125 k-points, spin-polarised): 34 s on 16 vCPUs (AMD EPYC).", "Our DFT code, r²SCAN single point with electric field gradients on a coarser k-mesh as a check (12 atoms, 576 k-points, spin-polarised): 2.5 min on 4 vCPUs (Intel Xeon).", "Our DFT code, r²SCAN single point (12 atoms, 576 k-points, spin-polarised): 20 s on 16 vCPUs (AMD EPYC).", "Together these used 25 vCPU-minutes."]}}